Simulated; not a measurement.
{"formula": "Hf3Ti2In3", "space_group": "P6_3/mcm", "property": "relaxed structure and formation energy", "method": {"name": "r²SCAN", "program": "dft", "known_error": "On alloys and other crystals with few anions or none in our tests, it missed measured formation enthalpies by 0.05 eV per atom and volumes by 1.5% on average. Its competing phases and elements may have used any of our builds. Put on one zero, their energies agreed within 0.13 meV per atom in nine of ten, but about one magnetic run in fifty ended in another state."}, "notes": ["A learned potential took the relaxation's first steps, and DFT finished it. No distortion of lower symmetry was looked for, except any that an order of spins or orbitals brings, so the crystal may be unstable against one.", "The values with spin–orbit coupling rest on a further run, with no atom moved and the spins started along c. All the others leave it out.", "The hull is built from a list of measured and predicted phases of these elements, in the same method. Most of those were relaxed by a learned potential and then loosely by DFT, which in a few left the potential's cell as it was.", "In our tests the cohesive energies of 22 transition metals missed by 0.4 eV per atom on average, and a compound carries its elements' errors in proportion.", "The states at the Fermi level are averaged over about 0.1 eV.", "The formation energy is relative to hcp Hf, ω-Ti (lower in r²SCAN than its usual form) and tetragonal In.", "Our list of phases has no other structure of this formula, so none was compared.", "r²SCAN can give a metal moments that are too large, or that the real one lacks, and can choose the wrong order."], "caution": "Some of these results are doubtful; see the notes after them.", "values": {"formation_energy_eV_per_atom": -0.241, "energy_above_hull_meV_per_atom": 0, "cohesive_energy_eV_per_atom": 4.7, "band_gap_eV": 0.0, "states_at_fermi_level_per_eV_per_atom": 0.64, "unenhanced_sommerfeld_coefficient_mJ_per_K2_per_mol_of_atoms": 1.5, "density_g_per_cm3": 9.75, "volume_Å3_per_atom": 20.76, "magnetic_order": "antiferromagnetic", "kind_of_order_is_decided_in_this_method": false, "net_moment_μB_per_formula_unit": 0.0, "formation_energy_with_spin_orbit_eV_per_atom": -0.245, "band_gap_with_spin_orbit_eV": 0.0, "states_at_fermi_level_with_spin_orbit_per_eV_per_atom": 0.64, "dimensions_of_bonding": 3, "is_polar": false, "nearest_neighbours_Å": {"Ti–Ti": 2.8, "Ti–In": 2.88, "Hf–In": 2.9}, "neighbours": {"Hf": "5 In (2 at 2.90, 1 at 3.02 and 2 at 3.14 Å), 6 Hf (2 at 3.32 and 4 at 3.40 Å) and 4 Ti at 3.55 Å", "Ti": "2 Ti at 2.80 Å, 6 In at 2.88 Å and 6 Hf at 3.55 Å", "In": "4 Ti at 2.88 Å, 5 Hf (2 at 2.90, 1 at 3.02 and 2 at 3.14 Å) and 2 In at 3.23 Å"}, "lowest_mixture_of_other_formulas": [{"formula": "Hf5In3", "space_group": "P4/mmm", "share_of_atoms": 0.6, "formation_energy_eV_per_atom": -0.231, "structure_is_from": "Alexandria"}, {"formula": "Ti2In", "space_group": "I4/mmm", "share_of_atoms": 0.3, "formation_energy_eV_per_atom": -0.227, "structure_is_from": "OQMD"}, {"formula": "TiIn", "space_group": "P4/mmm", "share_of_atoms": 0.1, "formation_energy_eV_per_atom": -0.263, "structure_is_from": "the Materials Project"}], "energy_above_that_mixture_meV_per_atom": -8}, "structure": {"cell": {"a": 8.27, "c": 5.609}, "sites": [["Hf", "6g", 0.2316, 0, 0.25], ["Ti", "4d", "1/3", "2/3", 0], ["In", "6g", 0.5966, 0, 0.25]], "relaxed_in": "r²SCAN", "before_relaxation": {"source": "a guess, made by putting other elements into another crystal's structure, and relaxing or resizing it with learned potentials", "space_group": "P6_3/mcm", "cell": {"a": 8.266, "c": 5.528}, "sites": [["Hf", "6g", 0.2293, 0, 0.25], ["Ti", "4d", "1/3", "2/3", 0], ["In", "6g", 0.596, 0, 0.25]]}}, "notes_on_the_results": {"notes": ["The relaxed crystal is itself among the listed phases, one built by analogy with a form of Zr₃Ti₂Ga₃.", "The magnetic order is undecided, since the lowest states are too close to rank with confidence."]}, "run_times": {"relaxation_and_ground_state": ["The learned potential PET-MAD, first guess at the structure, which DFT may not use (16 atoms): 14 s on 4 vCPUs (AMD EPYC).", "r²SCAN single point, 2 runs (16 atoms): 16 s (175 k-points, light settings) and 25 s (36 k-points, spin-polarised) on 4 vCPUs (Intel Xeon).", "r²SCAN single point, 17 runs (spin-polarised): from 8 s (16 atoms, 175 k-points, light settings) to 4.3 min (32 atoms, 180 k-points) on 16 vCPUs, summing to 15 min.", "r²SCAN relaxation, 3 runs (spin-polarised): from 18 s (16 atoms, 175 k-points, 5 steps) to 2.5 min (32 atoms, 180 k-points, 4 steps) on 16 vCPUs, summing to 4.9 min.", "r²SCAN single point, 4 runs (spin-polarised, light settings): from 49 s (16 atoms, 175 k-points) to 3.3 min (32 atoms, 126 k-points) on 16 vCPUs, summing to 8.8 min.", "r²SCAN single point with band energies (32 atoms, 180 k-points, bands at 100 k-points, spin-polarised): 3.4 min on 16 vCPUs (AMD EPYC).", "r²SCAN single point with density of states (32 atoms, 30 k-points, 240-point k-mesh for the density of states, spin-polarised): 2.3 min on 16 vCPUs (Intel Xeon).", "r²SCAN+SOC single point with density of states (32 atoms, 30 k-points, 240-point k-mesh for the density of states): 4.1 min on 16 vCPUs (AMD EPYC).", "Together these used 10 vCPU-hours."]}}